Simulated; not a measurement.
{"material": "amorphous SiO₂/largely crystalline HfO₂ with an oxide layer of 50% Nb and 50% W", "family": "dipole layers between amorphous silica and largely crystalline hafnia", "design": {"dopant": "W", "codopant": "Nb", "share": 50}, "added_cations_1e14_per_cm2": {"Nb": 3.63, "W": 3.63}, "method": "Learned potentials made this structure. NEP89 quenched the two films, and PET-MAD relaxed them, and then, with every mass set to 25 u, melted the middle of the stack at 5000 K, held it at 3200 K for 4.5 ps, cooled it to 1400 K in 9 ps and then to 100 K, and relaxed it. r²SCAN at 500 eV (PAW, Γ point, dipole correction) then relaxed it for up to 12 steps, towards 0.12 eV/Å. Atoms tagged 0 stayed where the potentials put them, and those tagged 2 moved as one body. The undoped stacks' and crystalline oxides' values were calculated beforehand in the DFT code, with the same PAW files. A threshold shift is the vacuum step of a blank, which is the same stack with a layer of HfO₂, less this stack's.", "check_against_measurements": "This method missed its check: for six elements, differences between mean shifts were 0.32 V off, where 0.25 was allowed and predicting no change gives 0.44. That supports a large change's direction, and not its size. The other quantities are unchecked. No measured shift was compared for Nb. No measured shift was compared for W.", "limits": "There is no silicon channel, gate metal or fixed charge, and the layer was put at the interface by hand. The potentials have no explicit long-range electrostatics. PET-MAD's energies favour large dipoles more than r²SCAN's do, so it probably exaggerates differences between layers. The slab's free faces can set its gap. The melt's height is fixed by an assumed volume for each oxide, which the added thickness mostly repeats.", "note": "This is one small glass. Its step scatters from glass to glass by 0.6 to 1.2 V, depending on the layer, so only the mean of many is a prediction. A state's shares are as the DFT code divides it among the atoms, and another division would give other shares.", "zero_of_the_shifts": "The blank only adds HfO₂ to HfO₂, which should shift nothing, yet its vacuum step lies 0.26 ± 0.05 V from that of the stack with no layer, for an unknown cause. So the zero of these shifts is unsure by about that much, and those from the blank were mostly more negative than the measured ones. This layer's mean shift is negative from the blank and positive from the stack with no layer, so the calculation doesn't show which way it moves a threshold.", "threshold_shift_of_all_cells_V": {"mean": -0.251, "standard_error": 0.067, "cells": 125, "mean_from_the_stack_with_no_layer": 0.015}, "r2SCAN": {"vacuum_step_hafnia_less_silica_eV": -1.632, "slab_gap_eV": 2.642, "highest_filled_state_shares": {"O": 0.94, "Si": 0.0, "Hf": 0.06, "Nb": 0.0, "W": 0.0}, "lowest_empty_state_shares": {"O": 0.38, "Si": 0.02, "Hf": 0.02, "Nb": 0.03, "W": 0.56}, "threshold_shift_V": -0.753, "largest_force_left_eV_per_angstrom": 0.075, "dopants": {"Nb": {"effective_coordination_number": 4.7, "oxygen_bond_angstrom": 1.94, "share_of_its_oxygens_on_Si": 0.11, "share_of_its_oxygens_on_Hf": 0.63}, "W": {"effective_coordination_number": 4.62, "oxygen_bond_angstrom": 1.852, "share_of_its_oxygens_on_Si": 0.33, "share_of_its_oxygens_on_Hf": 0.52}}, "Si_O_Si_bridges": 42, "oxygens_on_one_Si": 12, "O_O_bonds": 0}, "structure_from_the_learned_potentials": {"cell_angstrom": [10.5, 10.5, 30.0], "elements": "O Si Si Si O O O Si O O O Si Si O Si O Si Si Si O Si O O Si O O O Si Si O O O O O Si O O Si O O Si O O O O Si O O Si O O O O Si O Si O O O Si Si O O Si O O O O O O O O Hf O O Hf O O O O Hf O O Hf Hf O Hf O O O Hf O Hf O O O O O Hf O Hf O O O Hf O O Hf O O Hf Hf O O Hf O O O O Hf Hf O O O O Hf O Hf O O Hf O O O Hf O O O Hf O Hf O O Hf Nb O O O W O O O O W O Nb O O W O O O O Nb Nb O O O O O O W O O", "tags": "111000111110010001101110010110011100010110000011001010110000011100100001212122111212211222111112212121112212111121222211221111222212112222221121111111111111111111111111111111", "positions_angstrom": [[0.985, 4.06, 14.133], [4.234, 4.015, 11.314], [6.28, 7.446, 9.056], [1.159, 3.825, 5.829], [6.919, 7.622, 5.845], [6.469, 1.469, 6.066], [10.319, 4.218, 9.781], [9.331, 3.525, 10.838], [8.838, 9.436, 17.432], [7.842, 10.373, 10.862], [9.206, 8.477, 12.202], [8.874, 3.632, 6.155], [10.361, 4.846, 8.33], [8.0, 7.596, 15.533], [3.841, 4.795, 5.633], [1.033, 4.197, 7.416], [7.846, 0.888, 6.744], [7.545, 1.105, 9.848], [3.763, 9.322, 9.927], [4.77, 3.497, 5.234], [7.021, 5.553, 11.505], [0.273, 0.563, 10.483], [4.239, 2.931, 17.064], [8.081, 8.376, 6.729], [1.217, 0.791, 8.066], [8.334, 4.617, 11.448], [1.856, 8.238, 7.247], [4.159, 4.473, 16.542], [0.937, 10.181, 9.306], [8.982, 2.022, 6.448], [10.392, 9.069, 8.699], [5.682, 4.662, 11.606], [5.006, 8.229, 9.819], [7.248, 6.404, 12.868], [2.26, 1.358, 6.963], [3.602, 4.779, 7.232], [3.718, 9.927, 8.456], [0.231, 1.244, 11.958], [2.317, 4.683, 5.041], [8.436, 2.396, 10.125], [5.044, 1.172, 11.35], [7.567, 8.204, 8.288], [1.594, 2.268, 5.814], [10.159, 4.002, 5.203], [4.715, 6.122, 5.311], [6.066, 3.047, 6.117], [3.145, 4.661, 12.345], [5.991, 1.506, 10.096], [0.318, 7.854, 7.722], [0.245, 6.421, 8.496], [2.11, 9.231, 10.061], [8.157, 9.908, 6.188], [9.532, 0.532, 12.792], [4.162, 3.597, 8.175], [10.319, 2.803, 11.882], [8.478, 9.914, 12.278], [7.372, 3.883, 5.593], [3.384, 2.216, 7.776], [7.768, 0.681, 8.329], [3.17, 9.232, 7.08], [5.41, 7.195, 6.321], [3.97, 4.079, 9.709], [6.934, 6.51, 10.197], [2.409, 1.194, 14.066], [5.585, 6.609, 7.836], [2.811, 0.039, 6.187], [4.16, 10.362, 11.076], [9.612, 7.793, 6.602], [8.996, 4.578, 7.477], [4.389, 8.449, 6.389], [5.712, 3.369, 7.689], [2.151, 6.449, 14.369], [4.199, 0.004, 24.531], [9.661, 7.3, 19.043], [5.671, 0.005, 23.146], [3.118, 10.441, 20.92], [2.906, 8.762, 24.903], [8.192, 7.003, 22.951], [7.05, 10.368, 19.277], [9.927, 0.041, 19.447], [10.226, 0.096, 16.322], [8.195, 3.504, 22.952], [9.59, 8.74, 21.169], [4.199, 3.505, 24.533], [6.783, 5.257, 23.437], [7.026, 8.8, 21.333], [0.445, 1.849, 19.549], [5.666, 7.006, 23.143], [0.1, 1.754, 24.954], [0.1, 8.756, 24.956], [2.296, 2.426, 16.768], [9.533, 1.774, 21.164], [8.72, 3.676, 20.844], [6.976, 1.633, 21.251], [1.276, 0.982, 15.211], [2.946, 0.006, 22.945], [5.347, 8.753, 24.959], [1.752, 8.676, 21.302], [9.451, 3.504, 24.534], [0.458, 1.604, 17.467], [1.533, 5.259, 23.432], [1.822, 1.735, 21.26], [6.655, 8.478, 17.594], [4.79, 6.652, 19.983], [1.536, 1.757, 23.43], [0.415, 7.008, 23.141], [4.296, 8.83, 20.998], [6.786, 1.755, 23.439], [2.031, 10.307, 19.243], [4.983, 8.386, 13.348], [5.915, 8.53, 19.669], [8.635, 6.896, 20.94], [5.671, 3.506, 23.146], [2.495, 5.298, 21.006], [1.535, 8.757, 23.429], [0.42, 0.006, 23.14], [0.098, 5.256, 24.956], [5.344, 5.256, 24.959], [2.256, 7.62, 19.11], [3.131, 3.33, 20.62], [9.449, 7.005, 24.533], [8.197, 10.499, 22.953], [2.714, 8.175, 16.231], [2.241, 2.858, 18.91], [4.92, 3.766, 19.906], [8.459, 0.021, 20.892], [2.944, 3.507, 22.949], [9.454, 0.003, 24.532], [8.158, 5.257, 24.907], [8.16, 1.757, 24.908], [6.217, 5.208, 19.108], [2.904, 5.261, 24.902], [4.384, 9.228, 18.437], [4.304, 1.422, 20.442], [6.785, 8.755, 23.436], [2.94, 7.014, 22.947], [0.419, 3.507, 23.141], [2.908, 1.758, 24.902], [4.196, 7.007, 24.532], [5.348, 1.755, 24.959], [0.424, 8.787, 19.595], [3.022, 2.602, 14.578], [8.158, 8.754, 24.909], [6.034, 1.979, 19.511], [8.368, 7.2, 17.475], [2.439, 4.485, 16.339], [7.137, 5.262, 21.209], [7.661, 5.557, 17.502], [5.412, 9.926, 13.902], [4.925, 5.406, 17.581], [5.913, 9.917, 15.652], [10.248, 6.754, 16.677], [0.829, 9.192, 17.445], [7.146, 10.288, 17.086], [7.258, 7.024, 19.381], [0.855, 7.498, 15.466], [7.347, 3.476, 19.254], [8.287, 0.69, 15.941], [2.807, 9.371, 17.592], [1.685, 1.09, 12.629], [6.255, 1.284, 17.569], [5.87, 0.814, 12.702], [4.145, 2.443, 11.689], [3.108, 7.095, 20.704], [8.526, 7.476, 13.747], [7.408, 9.505, 13.472], [10.094, 6.629, 14.063], [3.674, 0.127, 14.083], [4.404, 4.811, 14.967], [10.055, 3.515, 19.386], [0.044, 9.059, 14.91], [2.581, 4.688, 14.16], [3.116, 0.435, 16.861], [9.757, 5.357, 21.246]]}, "structure_after_r2SCAN": {"cell_angstrom": [10.5, 10.5, 30.0], "elements": "O Si Si Si O O O Si O O O Si Si O Si O Si Si Si O Si O O Si O O O Si Si O O O O O Si O O Si O O Si O O O O Si O O Si O O O O Si O Si O O O Si Si O O Si O O O O O O O O Hf O O Hf O O O O Hf O O Hf Hf O Hf O O O Hf O Hf O O O O O Hf O Hf O O O Hf O O Hf O O Hf Hf O O Hf O O O O Hf Hf O O O O Hf O Hf O O Hf O O O Hf O O O Hf O Hf O O Hf Nb O O O W O O O O W O Nb O O W O O O O Nb Nb O O O O O O W O O", "tags": "111000111110010001101110010110011100010110000011001010110000011100100001212122111212211222111112212121112212111121222211221111222212112222221121111111111111111111111111111111", "positions_angstrom": [[1.058, 3.984, 14.193], [4.271, 3.984, 11.314], [6.286, 7.44, 9.053], [1.159, 3.825, 5.829], [6.919, 7.622, 5.845], [6.469, 1.469, 6.066], [10.339, 4.183, 9.766], [9.358, 3.497, 10.833], [8.928, 9.341, 17.412], [7.902, 10.328, 10.853], [9.305, 8.456, 12.192], [8.874, 3.632, 6.155], [10.361, 4.846, 8.33], [8.099, 7.539, 15.51], [3.841, 4.795, 5.633], [1.033, 4.197, 7.416], [7.846, 0.888, 6.744], [7.575, 1.067, 9.856], [3.764, 9.307, 9.922], [4.77, 3.497, 5.234], [7.048, 5.537, 11.495], [0.298, 0.564, 10.481], [4.328, 2.836, 17.039], [8.081, 8.376, 6.729], [1.217, 0.791, 8.066], [8.359, 4.602, 11.413], [1.856, 8.238, 7.247], [4.257, 4.375, 16.521], [0.944, 10.175, 9.301], [8.982, 2.022, 6.448], [10.392, 9.069, 8.699], [5.716, 4.635, 11.606], [5.013, 8.224, 9.814], [7.314, 6.393, 12.848], [2.26, 1.358, 6.963], [3.602, 4.779, 7.232], [3.718, 9.927, 8.456], [0.265, 1.236, 11.956], [2.317, 4.683, 5.041], [8.464, 2.356, 10.148], [5.077, 1.131, 11.356], [7.567, 8.204, 8.288], [1.594, 2.268, 5.814], [10.159, 4.002, 5.203], [4.715, 6.122, 5.311], [6.066, 3.047, 6.117], [3.175, 4.614, 12.345], [6.02, 1.45, 10.1], [0.318, 7.854, 7.722], [0.245, 6.421, 8.496], [2.114, 9.211, 10.051], [8.157, 9.908, 6.188], [9.577, 0.513, 12.8], [4.162, 3.597, 8.175], [10.346, 2.795, 11.891], [8.546, 9.877, 12.268], [7.372, 3.883, 5.593], [3.384, 2.216, 7.776], [7.768, 0.681, 8.329], [3.17, 9.232, 7.08], [5.41, 7.195, 6.321], [3.982, 4.063, 9.715], [6.93, 6.495, 10.19], [2.48, 1.127, 14.03], [5.585, 6.609, 7.836], [2.811, 0.039, 6.187], [4.165, 10.343, 11.075], [9.612, 7.793, 6.602], [8.996, 4.578, 7.477], [4.389, 8.449, 6.389], [5.712, 3.369, 7.689], [2.243, 6.376, 14.379], [4.299, -0.102, 24.499], [9.762, 7.186, 19.005], [5.772, -0.101, 23.114], [3.202, 10.34, 20.887], [3.007, 8.656, 24.871], [8.292, 6.897, 22.92], [7.137, 10.263, 19.26], [10.022, -0.069, 19.42], [10.303, 0.0, 16.287], [8.295, 3.398, 22.921], [9.695, 8.627, 21.133], [4.299, 3.399, 24.502], [6.883, 5.151, 23.406], [7.132, 8.684, 21.305], [0.535, 1.745, 19.517], [5.766, 6.9, 23.112], [0.2, 1.648, 24.922], [0.2, 8.65, 24.924], [2.368, 2.345, 16.736], [9.636, 1.661, 21.143], [8.79, 3.548, 20.807], [7.081, 1.557, 21.208], [1.368, 0.883, 15.187], [3.046, -0.1, 22.913], [5.447, 8.647, 24.927], [1.851, 8.579, 21.267], [9.551, 3.398, 24.502], [0.543, 1.496, 17.438], [1.633, 5.153, 23.4], [1.917, 1.627, 21.227], [6.735, 8.382, 17.566], [4.888, 6.565, 19.96], [1.636, 1.651, 23.399], [0.515, 6.902, 23.109], [4.396, 8.738, 20.978], [6.886, 1.649, 23.407], [2.114, 10.196, 19.205], [5.051, 8.328, 13.277], [6.012, 8.433, 19.65], [8.725, 6.785, 20.905], [5.771, 3.4, 23.115], [2.586, 5.202, 20.983], [1.636, 8.651, 23.397], [0.52, -0.1, 23.108], [0.198, 5.15, 24.924], [5.445, 5.15, 24.928], [2.35, 7.515, 19.08], [3.218, 3.232, 20.586], [9.549, 6.899, 24.502], [8.297, 10.393, 22.921], [2.826, 8.133, 16.182], [2.325, 2.76, 18.883], [5.001, 3.672, 19.871], [8.56, -0.088, 20.859], [3.044, 3.401, 22.918], [9.554, -0.103, 24.501], [8.258, 5.151, 24.875], [8.26, 1.651, 24.876], [6.302, 5.11, 19.075], [3.004, 5.155, 24.871], [4.476, 9.138, 18.418], [4.392, 1.319, 20.405], [6.885, 8.649, 23.405], [3.04, 6.908, 22.916], [0.519, 3.401, 23.109], [3.008, 1.652, 24.87], [4.296, 6.901, 24.5], [5.448, 1.649, 24.928], [0.507, 8.675, 19.547], [3.105, 2.526, 14.549], [8.258, 8.648, 24.878], [6.116, 1.881, 19.478], [8.458, 7.103, 17.433], [2.541, 4.403, 16.338], [7.218, 5.16, 21.172], [7.758, 5.466, 17.45], [5.48, 9.854, 13.864], [5.015, 5.32, 17.555], [5.963, 9.814, 15.626], [10.345, 6.665, 16.631], [0.924, 9.089, 17.385], [7.224, 10.179, 17.042], [7.351, 6.925, 19.346], [0.938, 7.44, 15.438], [7.421, 3.38, 19.206], [8.359, 0.57, 15.892], [2.91, 9.301, 17.56], [1.729, 1.079, 12.606], [6.364, 1.183, 17.538], [5.926, 0.768, 12.69], [4.197, 2.414, 11.69], [3.201, 7.004, 20.674], [8.632, 7.429, 13.72], [7.464, 9.457, 13.446], [10.179, 6.552, 14.031], [3.733, 0.048, 14.031], [4.488, 4.713, 14.944], [10.126, 3.399, 19.35], [0.092, 8.977, 14.852], [2.655, 4.613, 14.174], [3.214, 0.375, 16.854], [9.827, 5.235, 21.217]]}, "run_times": ["melt and quench of 2 cells with the learned potential PET-MAD, 64 runs (174 atoms): 2,181 to 5,642 s each on 4 vCPUs (AMD EPYC, Intel Xeon).", "r²SCAN relaxation, 128 runs (174 atoms): 111 to 949 s each on 16 vCPUs (AMD EPYC, Intel Xeon).", "HSE06 single point, 4 runs (174 atoms): 442 to 530 s each on 16 vCPUs (AMD EPYC)."]}